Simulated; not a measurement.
{"material": "amorphous La₀.₆Mg₀.₄O₀.₇₉N₀.₃₄ on GaN", "family": "amorphous insulators on GaN and silicon carbide", "design": {"channel": "GaN", "host": "La", "guest": "Mg", "share": 0.4, "nitrogen": 0.3}, "what": "one cell of amorphous La₀.₆Mg₀.₄O₀.₇₉N₀.₃₄", "formula": "La28Mg19N16O37", "method": "Quenched from the melt with the learned potential PET-MAD, which also gave the vibrations, and relaxed with its cell in r²SCAN (our DFT code). The gap with vibrations is from one snapshot, so its difference from the gap at rest is noisy. A gap is at Γ. It passes over one filled level for every 20 anions, and up to as many empty ones that are spread over fewer than ten atoms. The optical permittivity is from r²SCAN in VASP.", "check_against_measurements": {"summary": "Barriers for holes were compared with 18 photoemission values from three groups, mostly of simple oxides on GaN. A change of insulator within one group's values was 0.63 eV off, against 1.03 eV for predicting no change, but among the metal oxides alone it was hardly better than predicting no change. Barriers for electrons failed the same check (1.6 eV off, no better than no change), and oxynitrides, the interface's own dipole and the other properties are unchecked.", "properties": {"barrier for holes": {"bar": "missed, with an error in a change of 0.63 eV, where 0.5 was allowed and predicting no change gives 1.03", "least_change_taken_as_resolved": "0.65 eV"}}, "failed": {"barrier for electrons": "an error in a change of 1.63 eV, against a bar of 0.50 and 1.60 for predicting no change"}}, "known_limit": "Against 12 measured cases on GaN and SiC, ten of this method's conduction edges were within about 0.8 eV, as often high as low. MgO's was about 3 eV too low, and that of an oxide of Al and Ti 1.5 eV too high. So a change in the barrier for electrons between insulators was no better than predicting none.", "caveats": ["By our own rule, a cell is partly crystallised if its cations' strongest Bragg peak is over half a perfect crystal's. Glassy ones have 0.15 to 0.4 of it, and some lie between.", "The hybrid's gaps of these glasses can miss those of real films by about 2 eV either way. Silica's is 9.9 eV against a measured 8.9 (Afanas'ev and Stesmans, 2000), and MgO's barriers on GaN are 2.3 eV for holes and 0.1 for electrons, against a measured 1.2 and 2.8 (Supardan and colleagues, 2019)."], "quench_ps": 13.8, "partly_crystallised": false, "density_g_cm3": 5.043, "optical_permittivity_zz": 4.566, "gap_ev": {"r2scan": 2.075, "hse06": 2.753, "dielectric_dependent_pbe0": 3.249, "dielectric_dependent_pbe0_with_vibrations": 3.023}, "cations": {"La": {"anions_around": 5.357, "median_bond_angstrom": 2.458}, "Mg": {"anions_around": 4.105, "median_bond_angstrom": 2.047}}, "largest_force_left_ev_angstrom": 0.041, "structure_from_learned_potential": {"lattice_angstrom": [[11.929, 0.0, 0.0], [0.0, 11.929, 0.0], [0.0, 0.0, 11.929]], "sites_fractional": [["La", 0.3837, 0.0953, 0.9359], ["O", 0.449, 0.5916, 0.5185], ["N", 0.2958, 0.3651, 0.1849], ["Mg", 0.9327, 0.698, 0.9855], ["La", 0.3866, 0.559, 0.9793], ["La", 0.9263, 0.8063, 0.4864], ["Mg", 0.8866, 0.9218, 0.7503], ["La", 0.8274, 0.4417, 0.4404], ["O", 0.8588, 0.2606, 0.568], ["N", 0.1926, 0.456, 0.7061], ["N", 0.6475, 0.423, 0.5364], ["La", 0.2685, 0.6052, 0.6071], ["N", 0.7063, 0.5609, 0.8348], ["Mg", 0.0947, 0.5878, 0.4229], ["N", 0.577, 0.908, 0.4704], ["La", 0.4682, 0.2808, 0.1701], ["La", 0.0948, 0.084, 0.0416], ["N", 0.8942, 0.8016, 0.2836], ["La", 0.3189, 0.8447, 0.1129], ["Mg", 0.0268, 0.8697, 0.1769], ["O", 0.2502, 0.2327, 0.9291], ["O", 0.4693, 0.0186, 0.7742], ["Mg", 0.5854, 0.5407, 0.4003], ["O", 0.565, 0.7604, 0.7225], ["Mg", 0.2168, 0.1585, 0.5443], ["La", 0.278, 0.0589, 0.3115], ["Mg", 0.8347, 0.9666, 0.264], ["O", 0.0897, 0.2306, 0.6164], ["La", 0.5796, 0.5628, 0.6758], ["La", 0.3416, 0.5298, 0.2952], ["La", 0.9678, 0.1534, 0.4583], ["O", 0.6756, 0.956, 0.9606], ["Mg", 0.9166, 0.6348, 0.2389], ["O", 0.4558, 0.1565, 0.3525], ["La", 0.4003, 0.8247, 0.8048], ["La", 0.3107, 0.3273, 0.7608], ["O", 0.7517, 0.9537, 0.6597], ["La", 0.7068, 0.5201, 0.126], ["O", 0.7791, 0.342, 0.0428], ["N", 0.79, 0.6987, 0.5746], ["La", 0.4526, 0.0437, 0.5817], ["N", 0.0485, 0.2723, 0.0985], ["O", 0.9122, 0.2865, 0.3265], ["N", 0.2529, 0.6958, 0.7962], ["O", 0.9325, 0.4029, 0.7942], ["Mg", 0.2033, 0.3398, 0.043], ["La", 0.4916, 0.3051, 0.475], ["Mg", 0.1062, 0.3969, 0.5759], ["O", 0.9881, 0.5036, 0.5251], ["N", 0.7465, 0.5705, 0.3113], ["Mg", 0.1307, 0.6119, 0.1106], ["Mg", 0.6693, 0.8168, 0.6053], ["La", 0.6382, 0.3705, 0.8974], ["O", 0.7293, 0.2505, 0.7693], ["O", 0.6166, 0.1573, 0.5588], ["La", 0.8778, 0.5775, 0.7158], ["La", 0.108, 0.8134, 0.8521], ["O", 0.5034, 0.416, 0.316], ["O", 0.209, 0.465, 0.4429], ["O", 0.5083, 0.666, 0.315], ["Mg", 0.6033, 0.0495, 0.0765], ["N", 0.1523, 0.7278, 0.4978], ["Mg", 0.5433, 0.0174, 0.3097], ["O", 0.4096, 0.9037, 0.2813], ["O", 0.07, 0.5613, 0.2629], ["O", 0.2935, 0.6454, 0.1389], ["La", 0.9581, 0.4245, 0.9861], ["O", 0.0301, 0.8935, 0.6717], ["La", 0.42, 0.7906, 0.4328], ["La", 0.6819, 0.7616, 0.2842], ["O", 0.8718, 0.823, 0.8931], ["La", 0.6658, 0.071, 0.8036], ["N", 0.2734, 0.9938, 0.5141], ["La", 0.107, 0.3507, 0.278], ["O", 0.0093, 0.6358, 0.8495], ["N", 0.1754, 0.9651, 0.1748], ["O", 0.8838, 0.058, 0.8495], ["La", 0.6676, 0.7477, 0.9167], ["O", 0.1513, 0.1929, 0.392], ["O", 0.3572, 0.2259, 0.5996], ["Mg", 0.1629, 0.8796, 0.5684], ["O", 0.5229, 0.4395, 0.0541], ["O", 0.1754, 0.4943, 0.9843], ["O", 0.2658, 0.9309, 0.9262], ["N", 0.9284, 0.0191, 0.121], ["Mg", 0.7066, 0.2822, 0.6128], ["O", 0.6709, 0.7102, 0.1024], ["N", 0.8963, 0.5709, 0.0843], ["La", 0.8381, 0.1992, 0.1626], ["O", 0.4359, 0.0656, 0.1153], ["O", 0.0753, 0.761, 0.0526], ["La", 0.9346, 0.2266, 0.7485], ["O", 0.4597, 0.4497, 0.8052], ["O", 0.5662, 0.1805, 0.9602], ["N", 0.6886, 0.0564, 0.2238], ["Mg", 0.71, 0.0229, 0.5091], ["O", 0.8561, 0.9991, 0.4319], ["Mg", 0.8419, 0.9625, 0.9834], ["Mg", 0.1493, 0.5553, 0.833], ["O", 0.4598, 0.7386, 0.9615]]}, "structure_after_r2scan": {"lattice_angstrom": [[11.701, 0.167, 0.41], [0.167, 11.941, 0.187], [0.41, 0.187, 12.197]], "sites_fractional": [["La", 0.3838, 0.098, 0.946], ["O", 0.4579, 0.6145, 0.5199], ["N", 0.3054, 0.373, 0.1738], ["Mg", 0.9066, 0.6893, 0.0034], ["La", 0.3926, 0.5509, 0.9806], ["La", 0.9248, 0.8046, 0.4791], ["Mg", 0.8789, 0.9218, 0.7453], ["La", 0.8248, 0.448, 0.4486], ["O", 0.8525, 0.262, 0.5689], ["N", 0.1839, 0.4549, 0.7103], ["N", 0.6357, 0.4238, 0.5333], ["La", 0.2656, 0.6089, 0.6053], ["N", 0.704, 0.5712, 0.8269], ["Mg", 0.0973, 0.5818, 0.431], ["N", 0.5832, 0.9111, 0.4686], ["La", 0.4802, 0.2839, 0.1647], ["La", 0.1056, 0.0745, 0.0522], ["N", 0.8867, 0.7995, 0.2823], ["La", 0.3269, 0.8358, 0.1184], ["Mg", 0.0232, 0.8607, 0.1733], ["O", 0.2539, 0.2378, 0.9228], ["O", 0.4621, 0.0242, 0.779], ["Mg", 0.5795, 0.5477, 0.398], ["O", 0.5576, 0.7671, 0.7202], ["Mg", 0.2185, 0.1532, 0.5397], ["La", 0.2859, 0.0578, 0.3035], ["Mg", 0.834, 0.9679, 0.2625], ["O", 0.0855, 0.2271, 0.6119], ["La", 0.5818, 0.5687, 0.6733], ["La", 0.3407, 0.5339, 0.2852], ["La", 0.9689, 0.1559, 0.4597], ["O", 0.6639, 0.9548, 0.9693], ["Mg", 0.9156, 0.6285, 0.2478], ["O", 0.4556, 0.157, 0.3539], ["La", 0.3891, 0.8296, 0.8103], ["La", 0.3181, 0.3317, 0.7592], ["O", 0.7472, 0.953, 0.655], ["La", 0.7153, 0.5121, 0.1374], ["O", 0.7838, 0.339, 0.0518], ["N", 0.7963, 0.6938, 0.581], ["La", 0.4537, 0.042, 0.5866], ["N", 0.0586, 0.2667, 0.1087], ["O", 0.9099, 0.2905, 0.3313], ["N", 0.2434, 0.706, 0.7836], ["O", 0.8847, 0.3918, 0.815], ["Mg", 0.2139, 0.3368, 0.0434], ["La", 0.485, 0.306, 0.464], ["Mg", 0.1192, 0.3905, 0.5751], ["O", 0.9908, 0.4896, 0.5302], ["N", 0.7458, 0.576, 0.3126], ["Mg", 0.1177, 0.6054, 0.1079], ["Mg", 0.6689, 0.8176, 0.6023], ["La", 0.666, 0.3779, 0.8944], ["O", 0.7079, 0.2469, 0.7597], ["O", 0.6123, 0.1578, 0.5462], ["La", 0.889, 0.5756, 0.7194], ["La", 0.0888, 0.8138, 0.8604], ["O", 0.5122, 0.4212, 0.3074], ["O", 0.2263, 0.4668, 0.4485], ["O", 0.5024, 0.6673, 0.2994], ["Mg", 0.6001, 0.056, 0.0826], ["N", 0.142, 0.7253, 0.5003], ["Mg", 0.5541, 0.0202, 0.3209], ["O", 0.4324, 0.9052, 0.2741], ["O", 0.0741, 0.5625, 0.2763], ["O", 0.2832, 0.6462, 0.1338], ["La", 0.9736, 0.4163, 0.9822], ["O", 0.0292, 0.8949, 0.6771], ["La", 0.422, 0.7989, 0.4316], ["La", 0.6821, 0.7649, 0.2603], ["O", 0.8686, 0.8231, 0.8886], ["La", 0.6588, 0.0705, 0.8091], ["N", 0.2809, 0.9851, 0.5133], ["La", 0.1036, 0.3535, 0.2737], ["O", 0.0009, 0.6243, 0.8639], ["N", 0.1762, 0.9523, 0.1881], ["O", 0.8669, 0.0578, 0.839], ["La", 0.6636, 0.7496, 0.9044], ["O", 0.1578, 0.1952, 0.3896], ["O", 0.351, 0.2242, 0.598], ["Mg", 0.1601, 0.8746, 0.572], ["O", 0.5403, 0.4481, 0.0509], ["O", 0.1852, 0.4913, 0.9805], ["O", 0.2611, 0.933, 0.9422], ["N", 0.9303, 0.0113, 0.109], ["Mg", 0.6917, 0.279, 0.6071], ["O", 0.7291, 0.7037, 0.0787], ["N", 0.924, 0.5468, 0.1007], ["La", 0.8423, 0.2008, 0.172], ["O", 0.4236, 0.0834, 0.125], ["O", 0.0559, 0.7555, 0.0519], ["La", 0.9244, 0.2271, 0.7422], ["O", 0.4581, 0.4563, 0.8068], ["O", 0.5663, 0.1852, 0.9663], ["N", 0.691, 0.0627, 0.2187], ["Mg", 0.7129, 0.0243, 0.5071], ["O", 0.8598, 0.0065, 0.4196], ["Mg", 0.836, 0.9625, 0.9808], ["Mg", 0.1556, 0.5614, 0.8359], ["O", 0.4572, 0.7392, 0.9637]]}, "run_times": ["r²SCAN and HSE06 on the channel's crystal in our DFT code (4 atoms): 11 s on 16 vCPUs (Intel Xeon).", "melt, quench and vibrations of the glass with PET-MAD, 6 runs (100 atoms): 1,719 to 1,904 s each on 4 vCPUs (AMD EPYC).", "r²SCAN relaxation of the glass in our DFT code, 6 runs (100 atoms): 181 to 784 s each on 16 vCPUs (AMD EPYC, Intel Xeon).", "levels of the glass in our DFT code, once with HSE06 and twice with dielectric-dependent PBE0, 6 runs (100 atoms): 412 to 674 s each on 16 vCPUs (AMD EPYC, Intel Xeon).", "melt and quench of the insulator on the channel with PET-MAD, 10 runs (293 atoms): 895 to 1,845 s each on 16 vCPUs (AMD EPYC, Intel Xeon).", "r²SCAN relaxation of the stack in our DFT code, 10 runs (383 atoms): 543 to 1,106 s each on 16 vCPUs (AMD EPYC, Intel Xeon)."]}